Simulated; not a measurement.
{"formula": "Zn2Te3O8", "space_group": "C2/c", "property": "the electronic and static permittivities, Born charges and optical vibrations at Γ", "method": {"name": "the dielectric response, starting from the crystal as relaxed in r²SCANh", "program": "our DFT code", "run_in": "r²SCANh", "by_quantity": ["birefringence: r²SCANh, of the electrons alone, at long wavelengths; in size", "refractive index: r²SCANh, of the electrons alone, at long wavelengths"], "in_general": "Perturbation theory gives the electronic permittivity and, except in most magnets, the Born charges. Where it can't take the ground state's functional, another stands in. Harmonic vibrations give the ions' part. Against measurements, r²SCAN's electronic permittivity was typically 5% off (HSE06's 2%), at worst 31% high or 66% low, and the top frequency 3%. Across 120 crystals, r²SCAN's static permittivity was typically 4% off below 20, and 21% above. Our DFT code gives the electrons' response and force constants. A repeat uses VASP. Our own scripts take slopes where runs give only forces or Berry phases, impose symmetry and sum rules, find the modes, and apply Gonze and Lee's formulas.", "caveats": ["Our DFT code calculated the response to a field and the vibrations at Γ by perturbation theory in r²SCANh, for the relaxed crystal. The force constants come from a coarser k-mesh than usual, and are corrected by the change that r²SCAN shows between the two. The field's k-mesh was a little too coarse. So the response is corrected by two thirds of the change that r²SCAN shows from that mesh to a converged one, since HSE06's electronic permittivity changed by about that share in our tests.", "Those differ slightly, which adds to the error of any difference between the runs, and can by itself fail a check."]}, "structure": {"cell": {"a": 12.667, "b": 5.18, "c": 11.813, "beta": 99.59}, "sites": [["Zn", "8f", 0.2271, 0.2207, 0.3425], ["Te", "4e", 0, 0.8679, 0.25], ["Te", "8f", 0.1371, 0.2039, 0.0538], ["O", "8f", 0.0812, 0.0917, 0.354], ["O", "8f", 0.1134, 0.1009, 0.6419], ["O", "8f", 0.1973, 0.3885, 0.1858], ["O", "8f", 0.236, 0.5186, 0.4627]], "relaxed_in": "r²SCANh", "starting_structure": "a measured one from the Crystallography Open Database"}, "values": {"electronic_permittivity": 3.86, "static_permittivity": 16.3, "refractive_index": 1.964, "birefringence": 0.231, "lowest_optical_vibration_at_Γ_in_cm⁻¹": 46, "highest_vibration_at_Γ_without_the_longitudinal_shift_in_cm⁻¹": 773, "highest_vibration_at_Γ_with_the_longitudinal_shift_in_cm⁻¹": 785}, "notes_on_the_results": {"notes": ["Our DFT code calculated the response to a field and the vibrations at Γ by perturbation theory in r²SCANh, for the relaxed crystal. The force constants come from a coarser k-mesh than usual, and are corrected by the change that r²SCAN shows between the two. The field's k-mesh was a little too coarse. So the response is corrected by two thirds of the change that r²SCAN shows from that mesh to a converged one, since HSE06's electronic permittivity changed by about that share in our tests. Uncorrected, its mean is 3.82.", "Electronic permittivity ε∞, with the ions held: 3.50 along b, and from 3.65 to 4.42 in the plane of a and c, with a mean of 3.86. Well below the gap and above the vibrations, the mean gives a refractive index of 1.964, and the birefringence is 0.231.", "Born charges in e, as means over directions, with their range over an element's sites: Zn +2.45, Te +3.82 to +3.88, O −2.33 to −1.87.", "Static permittivity, with the ions free and the cell held: 9.33 along b, and from 11.9 to 27.5 in the plane of a and c, with a mean of 16.3. Of the 12.4 that the ions add to the mean, 2.90 comes from the vibration at 210 cm⁻¹ (kinetic energy 49% O, 25% Te and 25% Zn), 1.36 from that at 164 cm⁻¹ (57% O, 32% Te and 12% Zn) and 1.22 from that at 122 cm⁻¹ (58% O and 34% Te). The lowest vibration that adds 0.1 or more is at 58 cm⁻¹ (58% Te, 31% O and 10% Zn), and adds 0.13. The polar vibrations' mean frequency, weighted by what each adds and taken over inverse squares, is 162 cm⁻¹.", "Optical vibrations at Γ, without the longitudinal shift, run from 46 to 773 cm⁻¹, and number 75. The lowest one's kinetic energy is 54% Te, 26% Zn and 21% O, and the highest one's 90% O. With the field that a long polar wave brings, the highest frequency in any direction is 785 cm⁻¹."]}, "run_times": {"this_calculation": ["Our DFT code, r²SCANh DFPT Γ-point phonons with their ground state (26 atoms, 15 k-points): 70 min on 32 vCPUs (Intel Xeon).", "Our DFT code, r²SCAN DFPT Γ-point phonons with their ground state, 2 runs (26 atoms): 29 s (15 k-points) and 54 s (24 k-points) on 16 vCPUs (AMD EPYC).", "Our DFT code, r²SCANh single point (26 atoms, 9 k-points): 12 s on 16 vCPUs (AMD EPYC).", "Our DFT code, r²SCANh DFPT permittivity and Born charges with their ground state (26 atoms, 9 k-points): 6.5 min on 16 vCPUs (Intel Xeon).", "Our DFT code, r²SCAN DFPT permittivity and Born charges with their ground state (26 atoms, 9 k-points): 2.4 min on 16 vCPUs (Intel Xeon).", "Our DFT code, r²SCAN DFPT permittivity and Born charges with their ground state (26 atoms, 24 k-points, 24-point k-mesh for the density and further k-points of its own for the field's response): 18 s on 16 vCPUs (AMD EPYC).", "Together these used 40 vCPU-hours."]}}